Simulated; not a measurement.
{"formula": "DyOF", "space_group": "R-3m", "property": "point defect", "of": {"defect": "C on O's site"}, "method": {"name": "HSE06 supercell at one k-point, with the atoms held where r²SCAN left them after a search in PBEsol, and corrected for its size", "program": "VASP 6.6.1, with our DFT code for the band gap and the permittivities, and pydefect 0.10.1 for the correction", "known_error": "Only two deep acceptors' levels were checked, which were 0.06 and 0.13 eV deeper than measured; it binds localised holes less deeply than our study in r²SCAN, by up to 2 eV in the widest gaps."}, "notes": ["Charges from +4 to −2 were calculated, in a supercell of 66 atoms whose images lie 10.0 Å apart. There, at one mean-value k-point, away from Γ, VASP relaxed 26 defect structures with PBEsol, and then, with r²SCAN, the best at each charge that the defect held. A relaxation stops, often at its first step in the second functional, once it is predicted to gain under 4 meV more in the first or 8 meV in the second, and that gain is counted. One that runs out of steps may have up to 50 meV left. The size correction (after Kumagai and Oba) uses a static permittivity of 11.8 to 12.5 by axis.", "The remaining notes are on the crystal's structure and ground state.", "Dy is calculated as trivalent, with its 4f electrons held in the core, so their moment and levels are left out. Its PAW file is pslibrary's, regenerated with an added f projector that was set by agreement with VASP.", "The gap in r²SCAN is usually too narrow, but the 4f levels that are left out, above all Pr's and Tb's, can really lie inside a wide gap, and make the real one narrower still."], "caution": "Some of these results are doubtful; see the notes after them.", "structure": {"cell": {"a": 3.789, "c": 18.845}, "sites": [["Dy", "6c", 0, 0, 0.2417], ["O", "6c", 0, 0, 0.1213], ["F", "6c", 0, 0, 0.3696]], "relaxed_in": "r²SCAN", "starting_structure": "a calculated one from the Materials Project"}, "values": {"host_band_gap_eV": 6.66, "stable_charges": [4, 2, 1, 0, -1, -2], "further_charges_may_be_stable": true, "transition_levels": [{"charges": "+4/+2", "above_valence_band_eV": 2.85, "below_conduction_band_eV": 3.82}, {"charges": "+2/+1", "above_valence_band_eV": 3.23, "below_conduction_band_eV": 3.44}, {"charges": "+1/0", "above_valence_band_eV": 3.52, "below_conduction_band_eV": 3.14}, {"charges": "0/-1", "above_valence_band_eV": 3.54, "below_conduction_band_eV": 3.13}, {"charges": "-1/-2", "above_valence_band_eV": 4.26, "below_conduction_band_eV": 2.4}]}, "ground_state": {"method": "r²SCAN", "program": "our DFT code", "energy_above_hull_meV_per_atom": 0, "magnetic_order_without_4f_moments": "none"}, "notes_on_the_results": {"notes": ["VASP then ran HSE06 on eight of the defect's structures and on the perfect cell, with the atoms held. Those are the states that were stable in r²SCAN or might become so, and the hybrid hasn't tested any other charge. The valence-band top is the perfect cell's highest level, moved by r²SCAN's step from its k-point to the true top, and the gap of 6.7 eV is HSE06's by our DFT code. The 4f electrons of Dy are held in the core, so any band edge, level or trapping that they would bring is left out.", "As the Fermi level rises through the gap, the defect's charge goes from +4 to +2, then +1, then 0, then −1, then −2. (+4/+2) lies 2.85 eV above the valence-band top and 3.82 eV below the conduction-band bottom. It takes more than one electron at once (negative U), and there the charge +3 lies 0.15 eV higher. (+2/+1) lies 3.23 eV above the valence-band top and 3.44 eV below the conduction-band bottom. (+1/0) lies 3.52 eV above the valence-band top and 3.14 eV below the conduction-band bottom. (0/−1) lies 3.54 eV above the valence-band top and 3.13 eV below the conduction-band bottom. (−1/−2) lies 4.26 eV above the valence-band top and 2.40 eV below the conduction-band bottom.", "Counting from the valence-band top, the study from r²SCAN's energies, in the same gap, has (+4/+2) at 2.64 eV; (+2/+1) at 3.21 eV; (+1/0) at 3.23 eV; (0/−1) unsettled at 3.52 eV; (−1/−2) at 4.30 eV. That study's energy at a charge of −1 isn't plain r²SCAN's, whose self-interaction tends to spread a carrier. The trapped hole's energy is taken from its orbital, as calculated in the same structure without that carrier.", "At a charge of −2, it has 4 Dy at 2.20 Å and 3 F at 2.84 to 2.88 Å, where O had 4 Dy at 2.26 Å and 3 F at 2.71 Å. At a charge of −1, with one unpaired electron and 80% of the atoms' spin on one C and one Dy, it has 4 Dy at 2.23 to 2.30 Å and 3 F at 2.78 to 2.84 Å, where O had 4 Dy at 2.26 Å and 3 F at 2.71 Å. At a charge of 0, with two unpaired electrons and 54% of the atoms' spin on one C, it has 4 Dy at 2.34 to 2.37 Å, 3 F at 2.70 to 2.83 Å and 2 O at 2.77 Å, where O had 4 Dy at 2.26 Å, 3 F at 2.71 Å and 2 O at 2.78 Å. At a charge of +1, with one unpaired electron and 60% of the atoms' spin on one C and one O, it has 1 O at 1.45 Å, 4 Dy at 2.32 to 2.44 Å and 2 F at 2.83 to 2.86 Å, where O had 4 Dy at 2.26 Å and 3 F at 2.71 Å (of which 1 F is now 2.97 Å away), and lies 0.4 Å off the site, and one O atom has moved 1.0 Å towards the defect's site. At a charge of +2, with two unpaired electrons and 50% of the atoms' spin on one C, it has 1 O at 1.35 Å, 1 Dy at 2.44 Å and 3 F at 2.75 to 2.90 Å, where O had 4 Dy at 2.26 Å and 3 F at 2.71 Å (of which 3 Dy are now 2.48 to 2.51 Å away), and lies 0.3 Å off the site, and one O atom has moved 1.1 Å towards the defect's site.", "At a charge of +4, HSE06 leaves a force of 0.9 eV/Å, net of any in the perfect cell, on an atom, so that state might gain up to some tenths of an eV by relaxing. With self-interaction taken out, the study in r²SCAN traps a hole 4.30 eV from the valence-band top, at a charge of −1. Methods can differ by half an eV or more on such a carrier, even on one structure.", "No charge more positive than +4 was calculated, though it may reach one, so a level may be missing. Each charge's spin was chosen at a k-point that splits degenerate levels, and in PBEsol unless another came close there, so a higher one may be the true one. Only the nearest neighbours are listed, so longer bonds may be left out.", "The charge 0 is stable by only 0.01 eV, which is within this method's error, so it may not be stable at all. HSE06 often makes so wide a gap too narrow, by a few tenths of an eV or, in the widest, by over 2 eV, so levels may lie further from one edge or both than is given, and one just inside the true gap may be missed."]}, "run_times": {"this_property": ["Our DFT code, r²SCAN single point (6 atoms, 108 k-points): 5 s on 4 vCPUs (Intel Xeon).", "Our DFT code, HSE06 single point with band energies (6 atoms, 64 k-points, bands at 2 k-points): 18 s on 16 vCPUs (AMD EPYC).", "Our DFT code, r²SCAN single point with band energies (6 atoms, 256 k-points, bands at 4 k-points): 9 s on 4 vCPUs (AMD EPYC).", "Our DFT code, r²SCAN DFPT Γ-point phonons, permittivity and Born charges with their ground state (6 atoms, 108 k-points): 36 s on 4 vCPUs (AMD EPYC 9R45).", "pydefect, finite-size charge corrections, 39 runs: 2 to 4 s each on 4 vCPUs, summing to 91 s.", "Its runs, timed or not, include those on the perfect crystal, and the semilocal search for the defect's structures."]}}